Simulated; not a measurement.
{"formula": "Zr2ON2", "space_group": "P1", "property": "point defect", "of": {"defect": "O vacancy", "site": ["O", "1a", 0.5227, 0.0641, 0.8366]}, "method": {"name": "HSE06 supercell at one k-point, with the atoms held where r²SCAN left them after a search in PBEsol, and corrected for its size", "program": "VASP 6.6.1, with our DFT code for the band gap and the permittivities, and pydefect 0.10.1 for the correction", "known_error": "Seven anion vacancies' levels were 0.5 eV from measured ones on average."}, "notes": ["Charges from +2 to 0 were calculated, in a supercell of 80 atoms whose images lie 10.1 Å apart. There, at one mean-value k-point, away from Γ, VASP relaxed seven defect structures with PBEsol, and then, with r²SCAN, the best at each charge that the defect held. A relaxation stops, often at its first step in the second functional, once it is predicted to gain under 4 meV more in the first or 8 meV in the second, and that gain is counted. One that runs out of steps may have up to 50 meV left. The size correction (after Kumagai and Oba) uses a static permittivity of 26 to 30 by axis. Of three sites it is on the one that is lowest at a charge of +2, by 0.03 and 0.05 eV in PBEsol. Its other charges were started only there, and on another site its levels may differ. Of the eight sites that O has, only three were calculated.", "The remaining notes are on the crystal's structure and ground state.", "The gap in r²SCAN is typically 20 to 30% too narrow, by our tests."], "caution": "Some of these results are doubtful; see the notes after them.", "values": {"host_band_gap_eV": 2.65, "stable_charges": [2, 1, 0], "further_charges_may_be_stable": true, "transition_levels": [{"charges": "+2/+1", "above_valence_band_eV": 1.58, "below_conduction_band_eV": 1.07}, {"charges": "+1/0", "above_valence_band_eV": 2.07, "below_conduction_band_eV": 0.58}]}, "structure": {"cell": {"a": 8.784, "b": 8.788, "c": 8.79, "alpha": 109.63, "beta": 109.41, "gamma": 109.35}, "sites": [["Zr", "1a", 0, 0, 0], ["Zr", "1a", 0.0012, 0.4944, 0.5106], ["Zr", "1a", 0.0302, 0.2719, 0.8198], ["Zr", "1a", 0.21, 0.2385, 0.5383], ["Zr", "1a", 0.2387, 0.0142, 0.7858], ["Zr", "1a", 0.2442, 0.5279, 0.2992], ["Zr", "1a", 0.2882, 0.8159, 0.0389], ["Zr", "1a", 0.4627, 0.7696, 0.749], ["Zr", "1a", 0.4892, 0.0564, 0.5672], ["Zr", "1a", 0.5119, 0.5708, 0.0764], ["Zr", "1a", 0.529, 0.2729, 0.3287], ["Zr", "1a", 0.7157, 0.7443, 0.5426], ["Zr", "1a", 0.7391, 0.5291, 0.7797], ["Zr", "1a", 0.7413, 0.0186, 0.2923], ["Zr", "1a", 0.7876, 0.3154, 0.0439], ["Zr", "1a", 0.9616, 0.7697, 0.2564], ["O", "1a", 0.0242, 0.7512, 0.0315], ["O", "1a", 0.2342, 0.5567, 0.0456], ["O", "1a", 0.2908, 0.3005, 0.824], ["O", "1a", 0.4725, 0.4809, 0.2714], ["O", "1a", 0.5227, 0.0641, 0.8366], ["O", "1a", 0.7342, 0.2477, 0.2363], ["O", "1a", 0.7813, 0.2852, 0.7797], ["O", "1a", 0.9894, 0.0372, 0.2551], ["N", "1a", 0.0071, 0.2542, 0.0601], ["N", "1a", 0.0186, 0.5684, 0.2999], ["N", "1a", 0.2052, 0.7559, 0.7557], ["N", "1a", 0.2159, 0.9833, 0.5178], ["N", "1a", 0.2618, 0.49, 0.5256], ["N", "1a", 0.2816, 0.0721, 0.0606], ["N", "1a", 0.4769, 0.3012, 0.5524], ["N", "1a", 0.4851, 0.7976, 0.5154], ["N", "1a", 0.5129, 0.0191, 0.324], ["N", "1a", 0.5205, 0.7866, 0.0185], ["N", "1a", 0.7003, 0.5104, 0.012], ["N", "1a", 0.72, 0.7672, 0.8053], ["N", "1a", 0.7611, 0.7989, 0.3323], ["N", "1a", 0.7878, 0.5335, 0.556], ["N", "1a", 0.974, 0.2637, 0.5613], ["N", "1a", 0.9777, 0.9957, 0.742]], "relaxed_in": "r²SCAN", "starting_structure": "a calculated one from the Materials Project"}, "ground_state": {"method": "r²SCAN", "program": "our DFT code", "energy_above_hull_meV_per_atom": 0, "magnetic_order": "none"}, "notes_on_the_results": {"notes": ["VASP then ran HSE06 on three of the defect's structures and on the perfect cell, with the atoms held. Those are the states that were stable in r²SCAN or might become so, and the hybrid hasn't tested any other charge. The valence-band top is the perfect cell's highest level, moved by r²SCAN's step from its k-point to the true top, and the gap of 2.6 eV is HSE06's by our DFT code.", "As the Fermi level rises through the gap, the defect's charge goes from +2 to +1, then 0. (+2/+1) lies 1.58 eV above the valence-band top and 1.07 eV below the conduction-band bottom. (+1/0) lies 2.07 eV above the valence-band top and 0.58 eV below the conduction-band bottom. No negative state was found to be stable in the gap.", "Counting from the valence-band top, the study from r²SCAN's energies, in the same gap, has (+2/+1) at 1.54 eV; (+1/0) at 2.08 eV.", "At a charge of +2, its 4 nearest Zr (at first 2.16 to 2.26 Å away) move about 0.2 Å outwards. At a charge of +1, with one unpaired electron and 59% of the atoms' spin on four Zr, its 4 nearest Zr (at first 2.16 to 2.26 Å away) move about 0.1 Å outwards. At a charge of 0, its 4 nearest Zr (at first 2.16 to 2.26 Å away) move by under 0.05 Å on average.", "No run was made at a negative charge, since the search stops where PBEsol shows no level of the defect's own for more electrons, so such a state isn't ruled out.", "HSE06 often makes so wide a gap too narrow, by a few tenths of an eV or, in the widest, by over 2 eV, so levels may lie further from one edge or both than is given, and one just inside the true gap may be missed.", "Another form of this crystal is 2 meV per atom lower, so this one may be unstable to a distortion that this supercell can't hold."]}, "run_times": {"this_property": ["Our DFT code, r²SCAN single point (40 atoms, 3×3×3 k-mesh): 23 s on 16 vCPUs (Intel Xeon).", "Our DFT code, HSE06 single point with band energies (40 atoms, 3×3×3 k-mesh, bands at 2 k-points): 7.7 min on 32 vCPUs (Intel Xeon).", "Our DFT code, r²SCAN single point with band energies (40 atoms, 48 k-points, bands at 4 k-points): 19 s on 16 vCPUs (Intel Xeon).", "Our DFT code, r²SCAN DFPT Γ-point phonons, permittivity and Born charges with their ground state (40 atoms, 3×3×3 k-mesh, further k-points of its own for the field's response): 8.4 min on 16 vCPUs (Intel Xeon).", "pydefect, finite-size charge corrections, 9 runs: 2 to 4 s each on 4 vCPUs (AMD EPYC), summing to 23 s.", "Its runs, timed or not, include those on the perfect crystal, and the semilocal search for the defect's structures."]}}